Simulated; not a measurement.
{"series": "Adatoms on W(110) with Mg in a quarter of its top layer", "what_changes": "the adatom", "about": "These values are gathered from the members' own records, and the series may have further members that aren't given here. A pair of members is compared in the methods that have both. The methods disagree on it if two put it in opposite orders, each by more than any stated margin, and it's otherwise too close to tell if one is within that margin. Signs are counted likewise. A percentage is null where the mean size is within the margin. Agreement between methods doesn't show that they're right.", "quantities": [{"quantity": "barrier for hopping, in the easiest direction, in eV", "methods_and_checks": ["Plane-wave PAW in the DFT code. Sites and paths were searched on a learned potential that was corrected to each member's first method, and were converged in every semilocal one, while any hybrid's values are single points. A barrier for hopping is the highest saddle on the lowest route that was found from the adatom's lowest site to a copy of it, less that site's energy. On flat faces, mostly of metals, r²SCAN+rVV10's barriers have a median error of 26% against 87 measurements, which misses our mark of 20%. No strained, capped, alloyed or partly covered metal was among them."], "members": [{"member": "Cu", "r²SCAN+rVV10": 0.835, "PBEsol": 0.867, "RPBE": 0.705}, {"member": "Mo", "r²SCAN+rVV10": 2.136, "PBEsol": 2.367, "RPBE": 2.139}, {"member": "Ru", "r²SCAN+rVV10": 2.1, "PBEsol": 2.111, "RPBE": 1.956}, {"member": "W", "r²SCAN+rVV10": 2.746, "PBEsol": 2.817, "RPBE": 2.639}], "agreement": {"margin": 0.02, "all methods": {"on_each_member's_sign": {"agree": 4, "disagree": 0}, "on_each_pair's_order": {"agree": 6, "disagree": 0}}, "PBEsol against r²SCAN+rVV10": {"on_each_member's_sign": {"agree": 4, "disagree": 0}, "on_each_pair's_order": {"agree": 6, "disagree": 0}, "mean_difference": 0.0863, "mean_absolute_difference_as_percent_of_the_mean_size": 4.4, "mean_absolute_difference_in_changes_between_members_as_percent_of_their_mean_size": 12.1}, "RPBE against r²SCAN+rVV10": {"on_each_member's_sign": {"agree": 4, "disagree": 0}, "on_each_pair's_order": {"agree": 6, "disagree": 0}, "mean_difference": -0.0945, "mean_absolute_difference_as_percent_of_the_mean_size": 4.9, "mean_absolute_difference_in_changes_between_members_as_percent_of_their_mean_size": 8.0}}}, {"quantity": "adsorption energy, in eV", "methods_and_checks": ["Plane-wave PAW in the DFT code. Sites and paths were searched on a learned potential that was corrected to each member's first method, and were converged in every semilocal one, while any hybrid's values are single points. An adsorption energy is from the clean slab and the free atom, and is negative where the atom binds. Against 26 measured adsorption energies of metal atoms, nearly all on metals, r²SCAN+rVV10's median error is 26% (0.53 eV; always guessing the measured median gives 15%), and it binds too strongly in 21. That misses our mark of 10%."], "members": [{"member": "Cu", "r²SCAN+rVV10": -4.098, "PBEsol": -4.1, "RPBE": -3.264}, {"member": "Mo", "r²SCAN+rVV10": -5.39, "PBEsol": -6.407, "RPBE": -5.232}, {"member": "Ru", "r²SCAN+rVV10": -6.774, "PBEsol": -7.743, "RPBE": -6.334}, {"member": "W", "r²SCAN+rVV10": -7.087, "PBEsol": -7.873, "RPBE": -6.659}], "agreement": {"margin": 0.02, "all methods": {"on_each_member's_sign": {"agree": 4, "disagree": 0}, "on_each_pair's_order": {"agree": 6, "disagree": 0}}, "PBEsol against r²SCAN+rVV10": {"on_each_member's_sign": {"agree": 4, "disagree": 0}, "on_each_pair's_order": {"agree": 6, "disagree": 0}, "mean_difference": -0.694, "mean_absolute_difference_as_percent_of_the_mean_size": 11.9, "mean_absolute_difference_in_changes_between_members_as_percent_of_their_mean_size": 31.2}, "RPBE against r²SCAN+rVV10": {"on_each_member's_sign": {"agree": 4, "disagree": 0}, "on_each_pair's_order": {"agree": 6, "disagree": 0}, "mean_difference": 0.465, "mean_absolute_difference_as_percent_of_the_mean_size": 8.0, "mean_absolute_difference_in_changes_between_members_as_percent_of_their_mean_size": 19.7}}}, {"quantity": "barrier for exchange with a surface atom, in eV", "methods_and_checks": ["Plane-wave PAW in the DFT code. Sites and paths were searched on a learned potential that was corrected to each member's first method, and were converged in every semilocal one, while any hybrid's values are single points. In an exchange the adatom takes a surface atom's place, and that atom becomes the adatom. On flat faces, mostly of metals, r²SCAN+rVV10's barriers have a median error of 26% against 87 measurements, which misses our mark of 20%. No strained, capped, alloyed or partly covered metal was among them."], "members": [{"member": "Mo", "r²SCAN+rVV10": 2.314, "PBEsol": 2.246, "RPBE": 2.173}, {"member": "Ru", "r²SCAN+rVV10": 2.04, "PBEsol": 1.997, "RPBE": 1.938}, {"member": "W", "r²SCAN+rVV10": 2.526, "PBEsol": 2.48}], "agreement": {"margin": 0.02, "all methods": {"on_each_member's_sign": {"agree": 3, "disagree": 0}, "on_each_pair's_order": {"agree": 3, "disagree": 0}}, "PBEsol against r²SCAN+rVV10": {"on_each_member's_sign": {"agree": 3, "disagree": 0}, "on_each_pair's_order": {"agree": 3, "disagree": 0}, "mean_difference": -0.0523, "mean_absolute_difference_as_percent_of_the_mean_size": 2.3, "mean_absolute_difference_in_changes_between_members_as_percent_of_their_mean_size": 5.1}, "RPBE against r²SCAN+rVV10": {"on_each_member's_sign": {"agree": 2, "disagree": 0}, "on_each_pair's_order": {"agree": 1, "disagree": 0}, "mean_difference": -0.122, "mean_absolute_difference_as_percent_of_the_mean_size": 5.6, "mean_absolute_difference_in_changes_between_members_as_percent_of_their_mean_size": 14.2}}}]}